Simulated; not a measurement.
{"formula": "YRh4CuSn2", "space_group": "R-3m", "property": "relaxed structure and formation energy", "method": {"name": "r²SCAN", "program": "dft", "known_error": "On alloys and other crystals with few anions or none in our tests, it missed measured formation enthalpies by 0.05 eV per atom and volumes by 1.5% on average. Its competing phases and elements may have used any of our builds. Put on one zero, their energies agreed within 0.13 meV per atom in nine of ten, but about one magnetic run in fifty ended in another state."}, "notes": ["A learned potential took the relaxation's first steps, and DFT finished it. No distortion of lower symmetry was looked for, except any that an order of spins or orbitals brings, so the crystal may be unstable against one.", "The values with spin–orbit coupling rest on a further run, with no atom moved. All the others leave it out.", "The hull is built from a list of measured and predicted phases of these elements, in the same method. Most of those were relaxed by a learned potential and then loosely by DFT, which in a few left the potential's cell as it was.", "In our tests the cohesive energies of 22 transition metals missed by 0.4 eV per atom on average, and a compound carries its elements' errors in proportion.", "The states at the Fermi level are averaged over about 0.1 eV.", "A label such as Rh1 counts that element's sites, in the structure's order.", "The formation energy is relative to hcp Y (ferromagnetic in r²SCAN, unlike the real metal; the moments lower that metal by about 40 meV per Y atom), fcc Rh, fcc Cu and grey Sn.", "Our list of phases has no other structure of this formula, so none was compared.", "r²SCAN puts grey tin, the reference for Sn, about 0.1 eV per atom too far below white tin, the metal (against the real difference in Mehl et al., arXiv:2010.07168). So a metal's formation energy can be about 0.1 eV too high for each Sn atom, as our fit to measured intermetallics also finds, with a wide scatter. That changes its energy above the hull only where elemental Sn is a competing phase."], "structure": {"cell": {"a": 4.475, "c": 22.662}, "sites": [["Y", "3a", 0, 0, 0], ["Rh", "6c", 0, 0, 0.1271], ["Rh", "6c", 0, 0, 0.386], ["Cu", "3b", 0, 0, 0.5], ["Sn", "6c", 0, 0, 0.2444]], "relaxed_in": "r²SCAN", "before_relaxation": {"source": "a calculated one from the Alexandria database", "space_group": "R-3m", "cell": {"a": 4.528, "c": 22.821}, "sites": [["Y", "3a", 0, 0, 0], ["Rh", "6c", 0, 0, 0.127], ["Rh", "6c", 0, 0, 0.3851], ["Cu", "3b", 0, 0, 0.5], ["Sn", "6c", 0, 0, 0.2449]]}}, "values": {"formation_energy_eV_per_atom": -0.569, "energy_above_hull_meV_per_atom": 22, "cohesive_energy_eV_per_atom": 5.11, "band_gap_eV": 0.0, "states_at_fermi_level_per_eV_per_atom": 0.34, "unenhanced_sommerfeld_coefficient_mJ_per_K2_per_mol_of_atoms": 0.81, "density_g_per_cm3": 10.16, "volume_Å3_per_atom": 16.38, "magnetic_order": "none", "formation_energy_with_spin_orbit_eV_per_atom": -0.565, "band_gap_with_spin_orbit_eV": 0.0, "states_at_fermi_level_with_spin_orbit_per_eV_per_atom": 0.35, "dimensions_of_bonding": 3, "is_polar": false, "nearest_neighbours_Å": {"Rh–Cu": 2.58, "Rh–Sn": 2.66, "Y–Rh": 2.85}, "neighbours": {"Y": "8 Rh (6 at 2.85 and 2 at 2.88 Å) and 6 Sn at 3.28 Å", "Rh1": "4 Sn (1 at 2.66 and 3 at 2.72 Å), 3 Cu at 2.74 Å, 1 Y at 2.88 Å and 6 Rh (3 at 3.09 and 3 at 3.15 Å)", "Rh2": "1 Cu at 2.58 Å, 4 Sn (3 at 2.71 and 1 at 3.21 Å), 3 Y at 2.85 Å and 3 Rh at 3.09 Å", "Cu": "8 Rh (2 at 2.58 and 6 at 2.74 Å) and 6 Sn at 3.13 Å", "Sn": "8 Rh (7 at 2.66 to 2.72 and 1 at 3.21 Å), 3 Cu at 3.13 Å and 3 Y at 3.28 Å"}, "lowest_mixture_of_other_formulas": [{"formula": "Rh2CuSn", "space_group": "Fm-3m", "share_of_atoms": 0.5, "formation_energy_eV_per_atom": -0.368, "structure_is_from": "the Materials Project"}, {"formula": "Y4Rh7Sn6", "space_group": "Im-3m", "share_of_atoms": 0.304, "formation_energy_eV_per_atom": -0.865, "structure_is_by_analogy": true}, {"formula": "YRh2", "space_group": "Fd-3m", "share_of_atoms": 0.134, "formation_energy_eV_per_atom": -0.774, "structure_is_from": "the Materials Project"}, {"formula": "YRh4Sn2", "space_group": "Pnma", "share_of_atoms": 0.062, "formation_energy_eV_per_atom": -0.653, "structure_is_by_analogy": true}], "energy_above_that_mixture_meV_per_atom": 22}, "notes_on_the_results": {"notes": ["No lower state came from starting with parallel spins."]}, "run_times": {"relaxation_and_ground_state": ["The learned potential PET-MAD, first guess at the structure, which DFT may not use (8 atoms): 16 s on 4 vCPUs (AMD EPYC).", "r²SCAN single point, 5 runs (8 atoms): from 7 s (256 k-points, light settings) to 16 s (864 k-points) on 4 vCPUs (AMD EPYC), summing to 53 s.", "r²SCAN relaxation (8 atoms, 338 k-points, 6 steps): 12 s on 16 vCPUs (AMD EPYC).", "r²SCAN single point with band energies (8 atoms, 392 k-points, bands at 180 k-points): 10 s on 16 vCPUs (AMD EPYC).", "r²SCAN single point with density of states (8 atoms, 196 k-points, 1,568-point k-mesh for the density of states): 15 s on 4 vCPUs (AMD EPYC).", "r²SCAN+SOC single point with density of states (8 atoms, 196 k-points, 1,568-point k-mesh for the density of states): 23 s on 16 vCPUs (AMD EPYC).", "Together these used 18 vCPU-minutes."]}}